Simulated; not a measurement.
{"formula": "Fe4Pd15Sb", "space_group": "P4/mmm", "property": "electric field gradients and quadrupole couplings", "method": {"name": "r²SCAN", "program": "our DFT code", "known_error": "In our tests on 74 crystals, none a known magnet or with a U, 83 quadrupole couplings lay typically 10% from the measured ones, but small ones can be far off, and in four salts with nearly degenerate d orbitals Fe's Mössbauer splittings were mostly 1.6 to 3 times too large."}, "notes": ["The gradients are for atoms at rest. Vzz is the tensor's principal value of largest size. A coupling is the size of eQVzz/h, for the isotope's tabulated quadrupole moment Q (Stone, IAEA, INDC(NDS)-0833, 2021). A site's number counts its element's sites in the structure's order.", "Spin–orbit coupling is left out, which can move the gradients at and beside Sb. In our tests it moved some heavy elements' by next to nothing, and Bi's in Bi₂Se₃ by over half.", "The gradients are those of the magnetic state, whose order, uneven filling of the orbitals or slight distortion can give a site a gradient or an asymmetry that the structure's symmetry forbids. Where it makes a site's atoms differ, the largest is given. An NQR line leaves out the hyperfine field of that order, which would split it.", "The remaining notes are on the crystal's structure and ground state.", "r²SCAN puts the magnetic metals Cr, Fe and Co too low in energy beside many of their compounds, so one that has been made can seem unstable, most of all where that element is among its competing phases.", "r²SCAN can give a metal moments that are too large, or that the real one lacks, and can choose the wrong order."], "caution": "Some of these results are doubtful; see the notes after them.", "values": {"sites": {"Fe1": {"Vzz_1e21_V_per_m2": 0.11, "asymmetry": 0.0}, "Fe2": {"Vzz_1e21_V_per_m2": -0.48, "asymmetry": 0.0}, "Pd1": {"Vzz_1e21_V_per_m2": -9.04, "asymmetry": 0.0, "isotope": "105Pd", "quadrupole_coupling_size_MHz": 144, "highest_NQR_line_MHz": 43.3}, "Pd2": {"Vzz_1e21_V_per_m2": -2.87, "asymmetry": 0.09, "isotope": "105Pd", "quadrupole_coupling_size_MHz": 45.8, "highest_NQR_line_MHz": 13.7}, "Pd3": {"Vzz_1e21_V_per_m2": -3.86, "asymmetry": 0.0, "isotope": "105Pd", "quadrupole_coupling_size_MHz": 61.7, "highest_NQR_line_MHz": 18.5}, "Pd4": {"Vzz_1e21_V_per_m2": -2.47, "asymmetry": 0.0, "isotope": "105Pd", "quadrupole_coupling_size_MHz": 39.4, "highest_NQR_line_MHz": 11.8}, "Pd5": {"Vzz_1e21_V_per_m2": -6.84, "asymmetry": 0.13, "isotope": "105Pd", "quadrupole_coupling_size_MHz": 109, "highest_NQR_line_MHz": 32.6}, "Pd6": {"Vzz_1e21_V_per_m2": -2.92, "asymmetry": 0.05, "isotope": "105Pd", "quadrupole_coupling_size_MHz": 46.7, "highest_NQR_line_MHz": 14.0}, "Sb": {"Vzz_1e21_V_per_m2": 2.92, "asymmetry": 0.0, "Vzz_axis": "along c", "isotope": "121Sb", "quadrupole_coupling_size_MHz": 38.3, "highest_NQR_line_MHz": 11.5}}}, "structure": {"cell": {"a": 3.902, "c": 19.396}, "sites": [["Fe", "2g", 0, 0, 0.2062], ["Fe", "2g", 0, 0, 0.4017], ["Pd", "1c", 0.5, 0.5, 0], ["Pd", "2e", 0, 0.5, 0.5], ["Pd", "2h", 0.5, 0.5, 0.2054], ["Pd", "2h", 0.5, 0.5, 0.402], ["Pd", "4i", 0, 0.5, 0.1073], ["Pd", "4i", 0, 0.5, 0.3039], ["Sb", "1a", 0, 0, 0]], "relaxed_in": "r²SCAN", "starting_structure": "a calculated one from the Alexandria database"}, "ground_state": {"method": "r²SCAN", "program": "our DFT code", "energy_above_hull_meV_per_atom": 17, "magnetic_order": "antiferromagnetic", "kind_of_order_is_decided_in_this_method": false}, "notes_on_the_results": {"notes": ["By Löwdin's projections, Sb's p orbital along the axis of Vzz holds 1.06 electrons, and the two across it 1.05 each on average. These counts move charge from anions to cations, so they compare only between sites with like neighbours, and to about 0.03 electron. In our tests an imbalance of under 0.2 electron followed the gradient poorly.", "The gradient at Pd1, Pd2, Pd3, Pd4, Pd5 and Pd6 is what is left of large parts that cancel. In our repeats of gradients over 0.3 × 10²¹ V/m² that passed our other checks, our DFT code's and VASP's sizes differed by over a quarter at 3 of 36 sites of Pd and 12 of 55 of Pt.", "At Fe1, Fe2, Pd1, Pd2, Pd3, Pd4, Pd5 and Pd6, a coarser mesh of k-points may change the gradient by up to a quarter, or by 0.04 × 10²¹ V/m² where it is small.", "The remaining notes are on the crystal's structure and ground state.", "The magnetic order is undecided, since the lowest states are too close to rank with confidence."]}, "run_times": {"this_property": ["Our DFT code, r²SCAN single point with electric field gradients, 2 runs (40 atoms, spin-polarised): 2.2 min (128 k-points) and 3.7 min (196 k-points) on 16 vCPUs (Intel Xeon).", "Our DFT code, r²SCAN single point (40 atoms, 392 k-points, spin-polarised): 9.1 min on 16 vCPUs (Intel Xeon).", "Together these used 4.0 vCPU-hours."]}}